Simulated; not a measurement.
{"formula": "Cu3CrF8", "space_group": "C2", "property": "relaxed structure and formation energy", "method": {"name": "r²SCAN+U (U = 3 eV on Cu and 1 eV on Cr)", "program": "dft", "known_error": "On oxides, oxysalts and halides of mono- and divalent Cu in our tests, each left out of the fit of its elements' energies, it missed measured formation enthalpies by 0.02 eV per atom on average. Its competing phases and elements may have used any of our builds. Put on one zero, their energies agreed within 0.13 meV per atom in nine of ten, but about one magnetic run in fifty ended in another state."}, "notes": ["A learned potential took the relaxation's first steps, and DFT finished it. No distortion of lower symmetry was looked for, except any that an order of spins or orbitals brings, so the crystal may be unstable against one.", "The hull is built from a list of measured and predicted phases of these elements, in the same method. Most of those were relaxed by a learned potential and then loosely by DFT, which in a few left the potential's cell as it was.", "The energies of the metals with a U, and of O₂, F₂ and Cl₂, each have a shift that is fitted to measured formation enthalpies.", "In our tests on fluorides of Cr and Co, the method favoured the metal's higher valence by about 0.2 eV per metal atom, which bears on the energy above the hull.", "A label such as Cu1 counts that element's sites, in the structure's order.", "The formation energy is relative to Cu's fitted energy, Cr's fitted energy and F₂'s fitted energy.", "Our list of phases has no other structure of this formula, so none was compared.", "r²SCAN+U can choose the wrong magnetic order, or give one to a crystal that really has none.", "With a U, an order of the d orbitals can distort a crystal far more than it really does."], "caution": "Some of these results are doubtful; see the notes after them.", "structure": {"cell": {"a": 5.307, "b": 9.713, "c": 6.045, "beta": 92.67}, "sites": [["Cu", "2a", 0, 0, 0], ["Cu", "4c", 0.2427, 0.2512, 0.7555], ["Cr", "2b", 0, 0.9897, 0.5], ["F", "2a", 0, 0.1966, 0], ["F", "2a", 0, 0.8003, 0], ["F", "2b", 0, 0.1902, 0.5], ["F", "2b", 0, 0.7928, 0.5], ["F", "4c", 0.2256, 0.004, 0.756], ["F", "4c", 0.2402, 0.4776, 0.7031]], "relaxed_in": "r²SCAN+U (U = 3 eV on Cu and 1 eV on Cr)", "before_relaxation": {"source": "a calculated one from the Alexandria database", "space_group": "C222", "cell": {"a": 5.46, "b": 9.556, "c": 6.224}, "sites": [["Cu", "2a", 0, 0, 0], ["Cu", "4k", 0.25, 0.25, 0.7565], ["Cr", "2d", 0, 0, 0.5], ["F", "4g", 0, 0.2032, 0], ["F", "4h", 0, 0.2056, 0.5], ["F", "8l", 0.2411, 0.0199, 0.7275]]}}, "values": {"formation_energy_eV_per_atom": -2.086, "energy_above_hull_meV_per_atom": 103, "band_gap_eV": 0.0, "states_at_fermi_level_per_eV_per_atom": 0.18, "unenhanced_sommerfeld_coefficient_mJ_per_K2_per_mol_of_atoms": 0.44, "density_g_per_cm3": 4.21, "volume_Å3_per_atom": 12.97, "magnetic_order": "antiferromagnetic", "kind_of_order_is_decided_in_this_method": false, "net_moment_μB_per_formula_unit": 0.0, "dimensions_of_bonding": 3, "is_polar": true, "nearest_neighbours_Å": {"Cr–F": 1.89, "Cu–F": 1.91}, "neighbours": {"Cu1": "6 F (1 at 1.91, 3 at 1.94 and 2 at 2.22 Å) [CuF₆ octahedron, uneven bonds, angles 77 to 104°]", "Cu2": "6 F at 2.02 to 2.40 Å [CuF₆ octahedron, uneven bonds, angles 72 to 111°]", "Cr": "6 F at 1.89 to 1.95 Å [CrF₆ octahedron, angles 86 to 95°]", "F1 and F2": "3 Cu at 1.91 to 2.07 Å", "F3, F4 and F6": "1 Cr at 1.89 to 1.95 Å and 2 Cu at 2.05 to 2.22 Å", "F5": "1 Cr at 1.92 Å and 2 Cu at 1.94 and 2.40 Å"}, "shortest_distances_of_other_pairs_Å": {"Cu–Cr": 3.02, "Cu–Cu": 3.11}, "lowest_mixture_of_other_formulas": [{"formula": "CuF2", "space_group": "P2_1/c", "share_of_atoms": 0.625, "formation_energy_eV_per_atom": -1.878, "structure_is_from": "the Materials Project"}, {"formula": "CrF3", "space_group": "R-3c", "share_of_atoms": 0.333, "formation_energy_eV_per_atom": -3.044, "structure_is_from": "the Materials Project"}, {"formula": "Cu", "share_of_atoms": 0.042}], "energy_above_that_mixture_meV_per_atom": 103}, "notes_on_the_results": {"notes": ["The states at the Fermi level are averaged over about 0.1 eV. Its bands overlap so little that this average may be what gives it most of them, so they and the Sommerfeld coefficient are only rough.", "The crystal's relaxation began in space group C222 with 12 atoms in the primitive cell, and didn't keep that symmetry.", "Through its 6 F, Cu1 shares edges with 4 Cu and 2 Cr. Through its 6 F, Cu2 shares edges with 2 Cu and 2 Cr, and corners with 4 Cu (Cu–F–Cu 146 to 158°). Through its 6 F, Cr shares edges with 6 Cu.", "The lowest calculated mixture of competing phases rests on the fitted energy of Cu, with which that metal's compounds are usually off by 0.1 eV for each of its atoms, and seldom by over 0.3. Alloys and other metal-rich compounds of Cu are left out in r²SCAN+U, and one of them might lower the mixture.", "The magnetic order is undecided, since the lowest states are too close to rank with confidence.", "The pattern of the opposed spins is in doubt, since the order that was lowest in rougher runs seems to lack a change of structure by which the ground state gained.", "Occupations of the d shells' natural orbitals, out of 1 for each spin, with U = 1 eV on Cr and 3 eV on Cu: Cu1, majority 1.00 × 3, 0.99 × 2 and minority 1.00 × 3, 0.99, 0.23; Cu2, majority 1.00 × 3, 0.99 × 2 and minority 1.00 × 3, 0.99, 0.58; Cr, majority 0.98, 0.97 × 2, 0.25, 0.24 and minority 0.21, 0.19, 0.09 × 2, 0.08.", "The electrons with a U may settle in several states, and this is the lowest that a search found in this cell. The orbitals with a U have less symmetry than the starting structure, and the atoms were free to follow.", "Any gap is under 0.05 eV, as the valence and conduction bands touch or nearly do.", "The crystal comes out as a metal with its U, which suits insulators: a U favours moments, and an order of charges or orbitals that would open a gap can be missed."]}, "run_times": {"relaxation_and_ground_state": ["The learned potential PET-OMat, first guess at the structure, which DFT may not use (12 atoms): 9 s on 4 vCPUs (AMD EPYC).", "r²SCAN+U single point, 20 runs: from 15 s (12 atoms, 135 k-points, light settings) to 61 s (12 atoms, 120 k-points, spin-polarised, light settings) on 4 vCPUs, summing to 11 min.", "r²SCAN+U single point, 28 runs (spin-polarised): from 13 s (12 atoms, 180 k-points, light settings) to 2.1 min (24 atoms, 288 k-points) on 16 vCPUs (AMD EPYC), summing to 14 min.", "r²SCAN+U search for the lowest filling of the orbitals, 3 runs (spin-polarised, light settings): from 41 s (24 atoms, 8 k-points) to 81 s (12 atoms, 3×3×3 k-mesh) on 4 vCPUs, summing to 2.9 min.", "r²SCAN+U relaxation, 7 runs (spin-polarised): from 27 s (12 atoms, 240 k-points, 7 steps) to 2.5 min (24 atoms, 288 k-points, 12 steps) on 16 vCPUs (AMD EPYC), summing to 9.2 min.", "r²SCAN+U single point with band energies, 3 runs (24 atoms, 288 k-points, spin-polarised): from 50 s (bands at 15 k-points) to 1.9 min (bands at 237 k-points) on 16 vCPUs (AMD EPYC), summing to 3.8 min.", "Together these used 8.1 vCPU-hours."]}}